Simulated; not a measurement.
{"formula": "Zn2GaAl4", "space_group": "R-3m", "property": "plasma frequency and Fermi velocity", "method": {"name": "r²SCAN", "program": "The DFT code and BoltzTraP2 26.3.1", "known_error": "In our tests on 28 metals, its plasma frequencies missed the measured ones by 13% in the median and were mostly too high, most of all in the magnets Fe and FeSn, at 1.7 and 2.6 times the measured."}, "notes": ["BoltzTraP2 interpolated the bands from 4296 irreducible k-points. The sums over the Fermi surface are at 300 K, without spin–orbit coupling. The plasma frequency is Drude's, unscreened. All electrons are taken to have one mean free path λ, which isn't calculated. Correlations that make electrons heavier are left out."], "values": {"plasma_frequency_eV": 10.35, "rms_fermi_velocity_1e5_m_per_s": 13.9, "resistivity_times_mean_free_path_1e-16_ohm_m2": 6.69, "lowest_plasma_frequency_eV": 10.2, "highest_plasma_frequency_eV": 10.64, "resistivity_times_mean_free_path_along_best_axis_1e-16_ohm_m2": 6.68, "resistivity_times_mean_free_path_along_worst_axis_1e-16_ohm_m2": 6.69}, "structure": {"cell": {"a": 2.814, "c": 48.07}, "sites": [["Zn", "6c", 0, 0, 0.4293], ["Ga", "3a", 0, 0, 0], ["Al", "6c", 0, 0, 0.1426], ["Al", "6c", 0, 0, 0.2841]], "relaxed_in": "r²SCAN", "starting_structure": "a calculated one from the Alexandria database"}, "ground_state": {"method": "r²SCAN", "program": "dft", "energy_above_hull_meV_per_atom": 50, "magnetic_order": "none"}, "notes_on_the_results": {"notes": ["The plasma frequency is 10.20 eV in the ab plane and 10.64 along c, with a root mean square of 10.35. On their own k-mesh, these sums have 0.34 states per eV and atom at the Fermi level.", "The resistivity times λ is 6.69 × 10⁻¹⁶ Ω m² in the ab plane and 6.68 along c, with a harmonic mean of 6.69."]}, "run_times": {"this_property": ["r²SCAN single point with band energies, 2 runs (7 atoms, 392 k-points): 10 s (bands at 70 k-points) and 14 s (bands at 256 k-points) on 4 vCPUs (AMD EPYC).", "r²SCAN single point with band energies, 8 runs (7 atoms, 392 k-points): from 6 s (bands at 320 k-points) to 19 s (bands at 2,148 k-points) on 16 vCPUs (AMD EPYC), summing to 87 s.", "BoltzTraP2, band interpolation and Boltzmann transport, 4 runs (7 atoms, 7 bands): from 14 s (70 irreducible k-points) to 32 s (1,500 irreducible k-points) on 4 vCPUs (AMD EPYC), summing to 80 s.", "BoltzTraP2, band interpolation and Boltzmann transport (7 atoms, 7 bands, 4,296 irreducible k-points): 1.9 min on 32 vCPUs (AMD EPYC).", "Together these used 89 vCPU-minutes."]}}